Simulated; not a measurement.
{"formula": "CuAgZn6", "space_group": "P4/mmm", "property": "relaxed structure and formation energy", "method": {"name": "r²SCAN", "program": "dft", "known_error": "On alloys and other crystals with few anions or none in our tests, it missed measured formation enthalpies by 0.05 eV per atom and volumes by 1.5% on average. Its competing phases and elements may have used any of our builds. Put on one zero, their energies agreed within 0.13 meV per atom in nine of ten, but about one magnetic run in fifty ended in another state."}, "notes": ["A learned potential took the relaxation's first steps, and DFT finished it. No distortion of lower symmetry was looked for, except any that an order of spins or orbitals brings, so the crystal may be unstable against one.", "The hull is built from a list of measured and predicted phases of these elements, in the same method. Most of those were relaxed by a learned potential and then loosely by DFT, which in a few left the potential's cell as it was.", "In our tests the cohesive energies of 22 transition metals missed by 0.4 eV per atom on average, and a compound carries its elements' errors in proportion.", "The states at the Fermi level are averaged over about 0.1 eV.", "A label such as Zn1 counts that element's sites, in the structure's order.", "The formation energy is relative to fcc Cu, fcc Ag and hcp Zn."], "structure": {"cell": {"a": 5.966, "c": 3.135}, "sites": [["Cu", "1a", 0, 0, 0], ["Ag", "1c", 0.5, 0.5, 0], ["Zn", "2f", 0, 0.5, 0], ["Zn", "4k", 0.2367, 0.2367, 0.5]], "relaxed_in": "r²SCAN", "before_relaxation": {"source": "a calculated one from the Alexandria database", "space_group": "P4/mmm", "cell": {"a": 5.926, "c": 3.349}, "sites": [["Cu", "1a", 0, 0, 0], ["Ag", "1c", 0.5, 0.5, 0], ["Zn", "2f", 0, 0.5, 0], ["Zn", "4k", 0.2381, 0.2381, 0.5]]}}, "values": {"formation_energy_eV_per_atom": -0.018, "energy_above_hull_meV_per_atom": 48, "cohesive_energy_eV_per_atom": 1.97, "band_gap_eV": 0.0, "states_at_fermi_level_per_eV_per_atom": 0.19, "unenhanced_sommerfeld_coefficient_mJ_per_K2_per_mol_of_atoms": 0.44, "density_g_per_cm3": 8.39, "volume_Å3_per_atom": 13.95, "magnetic_order": "none", "dimensions_of_bonding": 3, "is_polar": false, "nearest_neighbours_Å": {"Cu–Zn": 2.54, "Zn–Zn": 2.63, "Ag–Zn": 2.72}, "neighbours": {"Cu": "12 Zn (8 at 2.54 and 4 at 2.98 Å)", "Ag": "12 Zn (8 at 2.72 and 4 at 2.98 Å) and 2 Ag at 3.14 Å", "Zn1": "8 Zn at 2.63 Å, 2 Cu at 2.98 Å and 2 Ag at 2.98 Å", "Zn2": "2 Cu at 2.54 Å, 10 Zn (4 at 2.63, 2 at 2.82 and 4 at 3.14 Å) and 2 Ag at 2.72 Å"}, "shortest_distances_of_other_pairs_Å": {"Cu–Cu": 3.14}, "lowest_mixture_of_other_formulas": [{"formula": "AgZn5", "space_group": "P-62m", "share_of_atoms": 0.485, "formation_energy_eV_per_atom": -0.032, "structure_is_from": "OQMD"}, {"formula": "Cu17Zn35", "space_group": "P1", "share_of_atoms": 0.382, "formation_energy_eV_per_atom": -0.115, "structure_is_from": "the Materials Project"}, {"formula": "AgZn2", "space_group": "Fd-3m", "share_of_atoms": 0.132, "formation_energy_eV_per_atom": -0.048, "structure_is_by_analogy": true}], "energy_above_that_mixture_meV_per_atom": 48}, "notes_on_the_results": {"notes": ["Another structure of this formula, one from OQMD in space group Pmm2, lies 35 meV per atom below the crystal. That structure has a formation energy of −0.053 eV per atom and 14.0 Å³ per atom, and is listed with 8 atoms in its primitive cell. On its own mesh of k-points, that structure's gap is zero in r²SCAN.", "No lower state came from starting with parallel spins."]}, "run_times": {"relaxation_and_ground_state": ["The learned potential PET-MAD, first guess at the structure, which DFT may not use (8 atoms): 8 s on 4 vCPUs (Intel Xeon).", "r²SCAN single point, 5 runs (8 atoms): from 9 s (80 k-points, spin-polarised) to 18 s (784 k-points) on 4 vCPUs, summing to 66 s.", "r²SCAN relaxation (8 atoms, 350 k-points, 7 steps): 31 s on 4 vCPUs (Intel Xeon).", "r²SCAN relaxation (8 atoms, 784 k-points, 7 steps): 14 s on 16 vCPUs (Intel Xeon).", "r²SCAN single point with band energies (8 atoms, 400 k-points, bands at 190 k-points): 20 s on 4 vCPUs (Intel Xeon).", "Together these used 12 vCPU-minutes."]}}